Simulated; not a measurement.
{"formula": "SrGa2SnO6", "space_group": "R-3", "property": "infrared spectrum", "method": {"name": "r²SCAN, from the harmonic vibrations at Γ and the Born charges", "program": "dft", "known_error": "In our tests of r²SCAN on 200 measured infrared and Raman lines of 41 crystals, half of the frequencies were within 1.6% and nine in ten within 7%, soft ones worst, but no intensity was compared with a measurement."}, "notes": ["By symmetry, the optical modes are 4Ag + 4Eg, seen in Raman spectra alone; and 5Au + 5Eu, seen in infrared spectra alone.", "Only a few kinds of bond are examined in naming a mode's motion, so it may also stretch others.", "The lines are at their harmonic, transverse frequencies. Stability away from Γ wasn't calculated. Intensities are areas, averaged over directions and for a mole of the formula as it's written. A relative one has the largest as 100, and is null where symmetry forbids the line. Brackets give the direction of the field that is absorbed. Only the main shares of the kinetic energy are given.", "The values leave out spin–orbit coupling.", "The remaining notes are on the crystal's structure and ground state.", "The gap in r²SCAN is typically 20 to 30% too narrow, by our tests."], "structure": {"cell": {"a": 5.214, "c": 17.738}, "sites": [["Sr", "3a", 0, 0, 0], ["Ga", "6c", 0, 0, 0.1785], ["Sn", "3b", 0, 0, 0.5], ["O", "18f", 0.0044, 0.3236, 0.8925]], "relaxed_in": "r²SCAN", "starting_structure": "a calculated one from the Open Quantum Materials Database"}, "values": {"infrared_active_lines": 10, "strongest_line_cm-1": 431, "its_intensity_km_per_mol": 2767, "total_intensity_km_per_mol": 5855, "highest_polar_longitudinal_frequency_cm-1": 649, "lines": [{"frequency_cm-1": 103, "symmetry": "Eu (⊥ c)", "relative_intensity": 2, "raman_active": false, "kinetic_energy": "Sr 79%"}, {"frequency_cm-1": 130, "symmetry": "Au (∥ c)", "relative_intensity": 0, "raman_active": false, "kinetic_energy": "Sn 61%, Ga 29%"}, {"frequency_cm-1": 157, "symmetry": "Ag", "relative_intensity": null, "raman_active": true, "kinetic_energy": "Ga 99%"}, {"frequency_cm-1": 207, "symmetry": "Au (∥ c)", "relative_intensity": 10, "raman_active": false, "kinetic_energy": "Sr 71%"}, {"frequency_cm-1": 232, "symmetry": "Eu (⊥ c)", "relative_intensity": 32, "raman_active": false, "kinetic_energy": "O 61%, Ga 23%, Sn 16%", "motion": "stretches Ga–O"}, {"frequency_cm-1": 255, "symmetry": "Eg", "relative_intensity": null, "raman_active": true, "kinetic_energy": "Ga 75%, O 25%"}, {"frequency_cm-1": 300, "symmetry": "Eu (⊥ c)", "relative_intensity": 30, "raman_active": false, "kinetic_energy": "Sn 44%, O 34%, Ga 22%"}, {"frequency_cm-1": 350, "symmetry": "Eg", "relative_intensity": null, "raman_active": true, "kinetic_energy": "O 81%, Ga 19%", "motion": "stretches Ga–O"}, {"frequency_cm-1": 409, "symmetry": "Ag", "relative_intensity": null, "raman_active": true, "kinetic_energy": "O 100%", "motion": "stretches Ga–O"}, {"frequency_cm-1": 411, "symmetry": "Au (∥ c)", "relative_intensity": 6, "raman_active": false, "kinetic_energy": "O 81%, Ga 15%", "motion": "stretches Ga–O"}, {"frequency_cm-1": 431, "symmetry": "Eu (⊥ c)", "relative_intensity": 100, "raman_active": false, "kinetic_energy": "O 83%", "motion": "stretches Ga–O"}, {"frequency_cm-1": 469, "symmetry": "Eg", "relative_intensity": null, "raman_active": true, "kinetic_energy": "O 97%", "motion": "stretches Sn–O"}, {"frequency_cm-1": 527, "symmetry": "Au (∥ c)", "relative_intensity": 11, "raman_active": false, "kinetic_energy": "O 89%", "motion": "stretches Sn–O"}, {"frequency_cm-1": 549, "symmetry": "Eg", "relative_intensity": null, "raman_active": true, "kinetic_energy": "O 98%", "motion": "stretches Ga–O"}, {"frequency_cm-1": 557, "symmetry": "Ag", "relative_intensity": null, "raman_active": true, "kinetic_energy": "O 99%", "motion": "stretches Ga–O"}, {"frequency_cm-1": 569, "symmetry": "Au (∥ c)", "relative_intensity": 15, "raman_active": false, "kinetic_energy": "O 91%", "motion": "stretches Ga–O"}, {"frequency_cm-1": 579, "symmetry": "Eu (⊥ c)", "relative_intensity": 5, "raman_active": false, "kinetic_energy": "O 96%", "motion": "stretches Sn–O"}, {"frequency_cm-1": 609, "symmetry": "Ag", "relative_intensity": null, "raman_active": true, "kinetic_energy": "O 100%", "motion": "stretches Sn–O"}]}, "ground_state": {"method": "r²SCAN", "program": "dft", "energy_above_hull_meV_per_atom": 40, "magnetic_order": "none"}, "notes_on_the_results": {"notes": ["The Born charges, as means over directions and each element's atoms, are 2.62 for Sr, 2.87 for Ga, 3.62 for Sn and −2.00 for O. A line's dipole needn't follow from the mean Born charges, since their principal values run from 2.09 to 3.68 for Sr, from 1.74 to 3.44 for Ga, from 2.19 to 4.33 for Sn and from −2.32 to −1.51 for O."]}, "run_times": {"this_property": ["r²SCAN DFPT Γ-point phonons, permittivity and Born charges with their ground state (10 atoms, 81 k-points, further k-points of its own for the field's response): 15 s on 16 vCPUs (AMD EPYC)."]}}